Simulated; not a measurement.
{"formula": "BaGeO3", "space_group": "P-62m", "property": "piezoelectric response", "method": {"name": "r²SCAN, from the Berry phases and stresses of strained cells, the Born charges and the vibrations at Γ, at 0 K", "program": "dft", "known_error": "In our tests of r²SCAN on three crystals like wurtzite, d₃₃ was 2 to 20% from the measured one, and a soft crystal's coefficients, or those whose electrons' and atoms' parts largely cancel, can be much further off."}, "notes": ["The coefficients are the independent ones of one domain, in Voigt's notation, with x along a and y in the plane of a and b. e is for a held strain, and d for a free crystal. Both change sign in the inverted crystal.", "The remaining notes are on the crystal's structure and ground state.", "The gap in r²SCAN is typically 20 to 30% too narrow, by our tests."], "caution": "Some of these results are doubtful; see the notes after them.", "structure": {"cell": {"a": 7.327, "c": 5.81}, "sites": [["Ba", "3f", 0.3365, 0, 0], ["Ge", "3g", 0.7412, 0, 0.5], ["O", "3g", 0.229, 0, 0.5], ["O", "6i", 0.6428, 0, 0.2316]], "relaxed_in": "r²SCAN", "starting_structure": "a calculated one from the Alexandria database"}, "values": {"largest_longitudinal_e_C_per_m2": 0.08, "largest_longitudinal_d_pC_per_N": 2.0, "largest_shear_d_pC_per_N": 3.9, "size_of_hydrostatic_d_pC_per_N": 0.0, "largest_longitudinal_g_mV_m_per_N": 27.0, "largest_thickness_coupling_k2_percent": 0.1, "largest_shear_thickness_coupling_k2_percent": 0.4, "largest_clamped_film_e31f_C_per_m2": 0.11, "largest_harvesting_figure_GPa": 0.18, "e_C_per_m2": {"e11": 0.08}, "d_pC_per_N": {"d11": 2.0}, "elastic_constants_GPa": {"C11": 72.0, "C12": 32.4, "C13": 41.8, "C33": 193, "C44": 24.4}}, "ground_state": {"method": "r²SCAN", "program": "dft", "energy_above_hull_meV_per_atom": 77, "magnetic_order": "none"}, "notes_on_the_results": {"notes": ["The longitudinal e is largest in size along a, at +0.08 C/m². Of that, −0.10 comes from the electrons with the atoms held, and +0.18 from the atoms' shifts, to which the vibration at 275 cm⁻¹ (85% O and 15% Ge, by kinetic energy) gives +0.26.", "A plate's most nearly longitudinal thickness vibration has a coupling k² of up to 0.1%, with the plate's normal along a. Along it, the static permittivity with the cell held is 8.2, and the stiffness against stretching is 72 GPa. A shear thickness vibration's k² is up to 0.4%, with the normal along the lattice's [1 −1 0]. Its motion is along (x, y, z) = (0.50, 0.87, 0.00), with an e of 0.08 C/m² in size and a stiffness at zero field of 19.8 GPa. The static permittivity along that normal is 8.2.", "In a film that its substrate holds in the plane, the transverse coefficient e₃₁,f, which is the charge on its faces for a stretch in the plane, is up to 0.11 C/m² in size, with the film's normal along a. With that normal, e₃₁,f is −0.11 C/m² for a stretch along (x, y, z) = (0.00, 1.00, 0.00), against −0.05 for one across that. Of the −0.11, +0.14 comes from the electrons with the atoms held, and −0.25 from the atoms' shifts, to which the vibration at 275 cm⁻¹ (85% O and 15% Ge, by kinetic energy) gives −0.37. The harvesting figure e₃₁,f²/ε is up to 0.18 GPa, with the normal along a, where the film's relative permittivity is 8.2.", "In size, the largest longitudinal d is 2.0 pC/N, along a. The largest voltage coefficient g of a plate with electrodes on its faces, which is d over the free crystal's permittivity, both along its normal, is 27.0 mV m/N, along a. The largest shear coefficient of any cut is 3.9 pC/N in size, with the field along the lattice's [1 −1 0], and the shear in a plane that contains the field. The crystal isn't polar, so an equal pressure on all sides gives no polarisation.", "No total e here reaches 0.1 C/m², and two programs' values can differ by 0.02 C/m², so e and the figures that follow from it are rough.", "The remaining notes are on the crystal's structure and ground state.", "The crystal lies 77 meV per atom above another structure of this formula, one from OQMD in space group C2/c.", "Another structure of this formula, one from the Materials Project in space group P2_12_12_1, lies 62 meV per atom below the crystal."]}, "run_times": {"this_property": ["r²SCAN DFPT Γ-point phonons, permittivity and Born charges with their ground state (15 atoms, 4×4×4 k-mesh, further k-points of its own for the field's response): 54 s on 16 vCPUs (Intel Xeon).", "r²SCAN single point with Berry-phase polarisation, 5 runs (15 atoms, 80 k-points): 13 to 22 s each on 4 vCPUs (Intel Xeon), summing to 83 s.", "Together these used 20 vCPU-minutes."]}}